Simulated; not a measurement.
{"formula": "CrP", "space_group": "Pnma", "property": "relaxed structure and formation energy", "method": {"name": "r²SCAN", "program": "dft", "known_error": "On magnetic metals in our tests, it missed measured formation enthalpies by 0.08 eV per atom and volumes by 2% on average. Its competing phases and elements may have used any of our builds. Put on one zero, their energies agreed within 0.13 meV per atom in nine of ten, but about one magnetic run in fifty ended in another state."}, "notes": ["A learned potential took the relaxation's first steps, and DFT finished it. No distortion of lower symmetry was looked for, except any that an order of spins or orbitals brings, so the crystal may be unstable against one.", "The hull is built from a list of measured and predicted phases of these elements, in the same method. Most of those were relaxed by a learned potential and then loosely by DFT, which in a few left the potential's cell as it was.", "In our tests the cohesive energies of 22 transition metals missed by 0.4 eV per atom on average, and a compound carries its elements' errors in proportion.", "The states at the Fermi level are averaged over about 0.1 eV.", "The formation energy is relative to antiferromagnetic bcc Cr and black P (measured enthalpies usually start from red P or else from white P, which lies higher).", "r²SCAN puts the magnetic metals Cr, Fe and Co too low in energy beside many of their compounds, so one that has been made can seem unstable, most of all where that element is among its competing phases. In our tests, the formation energies of CoSb, Co₂P, Zr₂Co, HfCo₂, FeGe, FeSi and Cr₃Si lay about 0.1 to 0.2 eV per atom above measured ones, but those of Pt's alloys with Cr or Fe (CrPt₃, FePt, FePt₃ and Fe₃Pt) lay about as far below.", "A non-collinear magnetic order, of which none was calculated, may be lower.", "r²SCAN can give a metal moments that are too large, or that the real one lacks, and can choose the wrong order."], "caution": "Some of these results are doubtful; see the notes after them.", "values": {"formation_energy_eV_per_atom": -0.571, "energy_above_hull_meV_per_atom": 0, "cohesive_energy_eV_per_atom": 4.01, "band_gap_eV": 0.0, "states_at_fermi_level_per_eV_per_atom": 0.21, "unenhanced_sommerfeld_coefficient_mJ_per_K2_per_mol_of_atoms": 0.49, "density_g_per_cm3": 4.95, "volume_Å3_per_atom": 13.92, "magnetic_order": "antiferromagnetic", "kind_of_order_is_decided_in_this_method": true, "net_moment_μB_per_formula_unit": 0.0, "dimensions_of_bonding": 3, "is_polar": false, "nearest_neighbours_Å": {"Cr–P": 2.39}, "neighbours": {"Cr": "6 P at 2.39 to 2.45 Å and 4 Cr (2 at 2.73 and 2 at 3.03 Å) [CrP₆ octahedron, angles 74 to 103°]", "P": "6 Cr at 2.39 to 2.45 Å"}, "lowest_mixture_of_other_formulas": [{"formula": "Cr4P3", "space_group": "C2/m", "share_of_atoms": 0.7, "formation_energy_eV_per_atom": -0.501, "structure_is_by_analogy": true}, {"formula": "CrP2", "space_group": "Pnnm", "share_of_atoms": 0.3, "formation_energy_eV_per_atom": -0.419, "structure_is_by_analogy": true}], "energy_above_that_mixture_meV_per_atom": -95}, "measured": ["Measured: density 5.5 g/cm³ (single crystal, 300 K, electrolytic crystals, specific gravity).", "Measured: density 5.49 g/cm³ (theoretical density).", "Measured: formation enthalpy -106.7 kJ/mol, or -0.5529 eV/atom (298 K).", "Measured: formation enthalpy -106.7 kJ/mol, or -0.5529 eV/atom (298 K, relative to red phosphorus).", "Measured: formation enthalpy -106.7 kJ/mol (298 K).", "Measured: volume 12.47 Å³/atom (diffraction)."], "structure": {"cell": {"a": 5.367, "b": 3.481, "c": 5.962}, "sites": [["Cr", "4c", 0.0124, 0.25, 0.2078], ["P", "4c", 0.1995, 0.25, 0.5785]], "relaxed_in": "r²SCAN", "before_relaxation": {"source": "a calculated one from the Materials Project", "space_group": "Pnma", "cell": {"a": 5.314, "b": 3.058, "c": 5.887}, "sites": [["Cr", "4c", 0.0089, 0.25, 0.1888], ["P", "4c", 0.183, 0.25, 0.5663]]}}, "notes_on_the_results": {"notes": ["Through its 6 P, Cr shares faces with 2 Cr, edges with 6 Cr, and corners with 12 Cr (Cr–P–Cr 123 to 134°).", "Learned potentials relaxed some other structures of this formula and put them higher, and DFT didn't calculate them, so one may still be lower.", "It has no gap, as the valence and conduction bands overlap, by at least 0.30 eV."]}, "run_times": {"relaxation_and_ground_state": ["r²SCAN single point, 11 runs (8 atoms): from 8 s (90 k-points, spin-polarised) to 26 s (450 k-points, spin-polarised, light settings) on 4 vCPUs, summing to 2.8 min.", "r²SCAN single point, 16 runs (spin-polarised): from 6 s (8 atoms, 770 k-points) to 18 s (16 atoms, 396 k-points) on 16 vCPUs (AMD EPYC), summing to 2.9 min.", "r²SCAN single point (16 atoms, 396 k-points, spin-polarised): 3 s on one H100 GPU.", "r²SCAN relaxation, 7 runs (spin-polarised): from 7 s (8 atoms, 320 k-points, 2 steps) to 26 s (16 atoms, 160 k-points, 10 steps) on 16 vCPUs (AMD EPYC), summing to 2.0 min.", "r²SCAN single point with band energies, 4 runs (8 atoms, 792 k-points, spin-polarised): from 12 s (bands at 7 k-points) to 43 s (bands at 1,071 k-points) on 16 vCPUs, summing to 95 s.", "Together these used 1.9 vCPU-hours and 3 s of an H100."]}}